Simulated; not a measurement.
{"property": "hyperfine couplings of a paramagnetic defect, as ESR and ENDOR would see them", "host": "bixbyite Y₂O₃", "formula": "Y2O3", "defect": "Ca on a site of Y next to Zr on a site of Y", "symbol": "Ca_Y–Zr_Y", "charge": 1, "spin_S": "1/2", "lies_on": "site 1 of Y's 2 kinds (6 O at a mean 2.28 Å in the crystal) and site 2 of Y's 2 kinds (6 O at a mean 2.28 Å in the crystal)", "method": "Every coupling is calculated by DFT, and not measured, in the plane-wave PAW program VASP 6.6.1 (a patched build), with the tensors as in Szász, Hornos, Marsman and Gali (Phys. Rev. B 88, 075202). Each is under its method's name: the screened hybrid HSE06; DD-PBE0, an unscreened hybrid with a share of 1/ε∞ = 0.267 of exact exchange (with ε∞ from r²SCAN in our DFT code); the meta-GGA r²SCAN; or the GGA PBEsol. With less exact exchange a trapped carrier tends to spread further. The cell has 160 sites, on r²SCAN's lattice from our DFT code, with the Γ point alone, a cutoff of 400 eV and the PAW files Ca_sv_GW, O, Y_sv and Zr_sv_GW. The starting structure and the spin came from an earlier search over sites, shapes and spins, in r²SCAN and HSE06 in our DFT code. HSE06 relaxed it at that spin, aiming at forces under 0.05 eV/Å. Each method was then made self-consistent at that one structure and spin, from HSE06's orbitals. The contact term includes VASP's perturbative term for the core's polarisation at O, which VASP finds with a GGA's potential in every method. It leaves out the frozen core's polarisation at Ca, Y and Zr. The calculation is scalar-relativistic, with no spin–orbit coupling, and so has no g shift and no orbital term. It has no vibrations either. Nuclear spins, moments and abundances are from EasySpin's table, after Stone (IAEA INDC(NDS)-0658 and 0650).", "lab_check": "For nuclei other than transition-metal guests' own, the method passed its check against 73 measured couplings of 45 centres: HSE06's median error in a coupling's size was 7%, with 65 within 30%. DD-PBE0's was 7%, r²SCAN's 10% and PBEsol's 19%. HSE06's median error in 16 measured quadrupole couplings' sizes was 8%, and 58 of 71 centres had the point group of their source's model. Signs weren't checked, and many of the measured values were read from abstracts or from others' tables. Another 8 measured centres have no finished calculation.", "known_error": "In tests in HSE06 on a few centres, the largest coupling of the atom with the most spin changed by up to 7% in a cell twice as large (5 centres, in SiC, AlN, Si₃N₄ and HfO₂), by up to 3% with a higher cutoff and finer grids (9 centres), and by under 1% when relaxed further (10). In the first two of those tests, weaker couplings changed by up to 11% and 6%. All of those were at the Γ point. For five more centres in smaller cells of InGaZnO₄, In₂O₃ and ZnO, three of them at a mean-value point, the higher cutoff and finer grids changed none by over 4%. In narrower gaps the spin reaches further, and the errors are larger: for Se⁺ in Si, in PBEsol, 512 sites on a mesh changed the nearest Si's coupling by about 20%, and a weaker one by over a factor of two. Each PAW file was tested on a few small radicals or free ions, against all-electron X2C in PySCF in the same functional, with the coupling's operator by our own code. Each isotope below has VASP's error in a for the worst test with s-like spin, and for the worst with pure p or d spin, whose a comes from polarisation alone, where there was such a test. Those errors are percentages of the all-electron HSE06 value, and a positive one lies on the side away from zero. With p or d spin, much of r²SCAN's and PBEsol's difference from HSE06 in a is this error in the core's treatment, so b and the atoms' spins compare the functionals more fairly. The field gradients weren't tested in that way. Quadrupole couplings of B, Zn, Ga, Ge and In may be somewhat off. Searching 61 defects again, with three times the random moves, found a lower state at 7 of their 183 stable charges (4%).", "definitions": "Couplings are for H = S·A·I, with the state's whole spin S, and include the sign of the isotope's magnetic moment. The isotropic part a is the contact term. The axial part b is half of the dipolar principal value of largest size, so an axial tensor has a + 2b along its axis and a − b across it. At g = 2, 28.0 MHz splits a line by 1 mT. Vzz is the electric field gradient's principal value of largest size, and η is |Vxx − Vyy|/|Vzz|. In the methods other than HSE06, b and Vzz are from the principal values whose axes lie nearest to HSE06's. An atom's spin is the net spin, in electrons, of all the space that is nearer to it than to any other atom, so a vacancy's is shared among its neighbours. The parts by angular momentum are those within its PAW sphere, which misses much of a diffuse orbital and can take in some of a neighbour's. Places are in Å from the defect's middle. They and the axes are in the Cartesian frame of the primitive cell below. A small v is a vacancy.", "notes": ["A small a of Zr is rough, and wasn't used in finding the point group. The couplings were calculated with VASP's fine grid doubled. "], "structure_in_HSE06": {"in_words": "One Ca lies on a 6-fold site of Y, with 6 O at 2.34 to 2.50 Å. One Zr lies on a 6-fold site of Y, with 6 O at 2.07 to 2.22 Å. Those two atoms are 3.44 Å apart.", "atoms_as_element_x_y_z_spin": ["Ca -0.04 -1.32 -1.10 0.00", "Zr 0.04 1.32 1.10 0.00", "O -1.31 -0.11 0.47 0.00", "O 0.99 0.26 2.68 0.00", "O 1.34 2.85 0.40 0.00", "O -0.93 2.41 2.66 0.00", "O 1.46 0.15 -0.03 0.00", "O -1.37 2.55 -0.10 0.00", "O 1.14 -2.85 0.22 0.00", "O -1.07 0.19 -2.56 0.00", "O -1.47 -2.76 -2.29 0.02", "O 1.40 -2.40 -2.84 0.80"]}, "spin_on_all_atoms_by_element": {"HSE06": {"Ca": 0.0, "O": 1.02, "Y": -0.02, "Zr": 0.0}, "DD-PBE0": {"Ca": 0.0, "O": 1.02, "Y": -0.02, "Zr": 0.0}, "r²SCAN": {"Ca": 0.0, "O": 1.03, "Y": -0.03, "Zr": 0.0}, "PBEsol": {"Ca": 0.0, "O": 1.02, "Y": -0.02, "Zr": 0.0}}, "isotopes": {"⁴³Ca": {"I": "7/2", "γ/2π_MHz/T": -2.869, "Q_barn": -0.0408, "natural_abundance_percent": 0.135, "tests_on_radicals": {"with s-like spin": {"all_electron_a_in_HSE06_MHz": -299, "VASP's_error_percent": {"HSE06": 2, "r²SCAN": 3, "PBEsol": 3}}, "VASP's_error_in_b_in_HSE06_percent": -3}}, "⁹¹Zr": {"I": "5/2", "γ/2π_MHz/T": -3.975, "Q_barn": -0.176, "natural_abundance_percent": 11.22, "tests_on_radicals": {"with pure d spin": {"all_electron_a_in_HSE06_MHz": 241, "VASP's_error_percent": {"HSE06": 16, "r²SCAN": 58}}, "with s-like spin": {"all_electron_a_in_HSE06_MHz": -255, "VASP's_error_percent": {"HSE06": -12, "r²SCAN": -9, "PBEsol": -10}}, "VASP's_error_in_b_in_HSE06_percent": 0}}, "¹⁷O": {"I": "5/2", "γ/2π_MHz/T": -5.774, "Q_barn": -0.0256, "natural_abundance_percent": 0.038, "tests_on_radicals": {"with s-like spin": {"all_electron_a_in_HSE06_MHz": -275, "VASP's_error_percent": {"HSE06": 3, "r²SCAN": 15, "PBEsol": 6}}, "with pure p spin": {"all_electron_a_in_HSE06_MHz": -58.8, "VASP's_error_percent": {"HSE06": 5, "r²SCAN": 69, "PBEsol": 19}}, "VASP's_error_in_b_in_HSE06_percent": 2}}, "⁸⁹Y": {"I": "1/2", "γ/2π_MHz/T": -2.095, "natural_abundance_percent": 100.0, "tests_on_radicals": {"with pure d spin": "none", "with s-like spin": {"all_electron_a_in_HSE06_MHz": -782, "VASP's_error_percent": {"HSE06": 3, "r²SCAN": 4, "PBEsol": 3}}, "VASP's_error_in_b_in_HSE06_percent": 8}}}, "about_the_shells": "No symmetry was imposed on the runs. The approximate point group has those of the crystal's operations that keep the nearby atoms within 0.07 Å (0.2 Å in a flexible network, if its bonds match), and the main spins and their couplings within 15%, in HSE06 or on a mesh if one was run. Spins and tensors are averaged over it, since the supercell and its k-point often have less symmetry than the defect. Where they split like nuclei by more than that, the group found is too low. A shell is the nuclei of one element that lie about as far from the defect's middle and whose principal values match within about 5% of the largest, by symmetry or by chance. Its values are their mean, and its place, neighbours and axis are those of one of them. Only the defect's own atoms, those with the most spin and the most strongly coupled are given, and none that lies nearly as close to the defect's image in the next cell. The values are for one frozen structure, whose spin can be gathered on fewer atoms than ESR finds. A real centre that hops or tunnels between like distortions shows their average, and one on another of the host's sites may differ.", "approximate_point_group": "C1", "shells": [{"nucleus": "⁴³Ca", "count": 1, "role": "the defect's own", "place_Å": "-0.04 -1.32 -1.10", "from_the_nearest_atom_with_the_most_spin_Å": 2.5, "neighbours": "6 O at 2.34 to 2.50 Å", "spin_on_each_atom": {"HSE06": 0.0, "DD-PBE0": 0.0, "r²SCAN": -0.002, "PBEsol": -0.001}, "spin_in_its_sphere_in_HSE06": {"s": -0.001, "d": -0.001}, "isotropic_a_MHz": {"HSE06": 0.71, "DD-PBE0": 0.62, "r²SCAN": 1.1, "PBEsol": 0.75}, "axial_b_MHz": {"HSE06": -0.53, "DD-PBE0": -0.54, "r²SCAN": -0.39, "PBEsol": -0.32}, "principal_values_in_HSE06_MHz": [1.29, 1.19, -0.34], "axis_of_b_in_HSE06": "-0.67 0.31 0.68", "quadrupole_coupling_eQVzz/h_MHz": {"HSE06": -5.1, "DD-PBE0": -5.12, "r²SCAN": -4.83, "PBEsol": -4.43}, "η_in_HSE06": 0.31}, {"nucleus": "⁹¹Zr", "count": 1, "role": "the defect's own", "place_Å": "0.04 1.32 1.10", "from_the_nearest_atom_with_the_most_spin_Å": 5.59, "neighbours": "6 O at 2.07 to 2.22 Å", "spin_on_each_atom": {"HSE06": 0.0, "DD-PBE0": 0.0, "r²SCAN": 0.0, "PBEsol": 0.0}, "isotropic_a_MHz": {"HSE06": 0.04, "DD-PBE0": 0.11, "r²SCAN": -0.1, "PBEsol": 0.06}, "axial_b_MHz": {"HSE06": -0.03, "DD-PBE0": -0.04, "r²SCAN": -0.03, "PBEsol": -0.03}, "principal_values_in_HSE06_MHz": [0.08, 0.07, -0.03], "quadrupole_coupling_eQVzz/h_MHz": {"HSE06": 26.3, "DD-PBE0": 26.3, "r²SCAN": 26.1, "PBEsol": 25.5}, "η_in_HSE06": 0.51}, {"nucleus": "¹⁷O", "count": 1, "role": "the one with the most spin in HSE06", "place_Å": "1.40 -2.40 -2.84", "neighbours": "3 Y at 2.30 to 2.54 Å and 1 Ca at 2.50 Å", "spin_on_each_atom": {"HSE06": 0.798, "DD-PBE0": 0.817, "r²SCAN": 0.641, "PBEsol": 0.482}, "spin_in_its_sphere_in_HSE06": {"s": 0.01, "p": 0.633}, "isotropic_a_MHz": {"HSE06": -36.1, "DD-PBE0": -37.0, "r²SCAN": -69.9, "PBEsol": -15.8}, "core's_part_of_a_in_HSE06_MHz": 98.9, "axial_b_MHz": {"HSE06": -116, "DD-PBE0": -119, "r²SCAN": -94.9, "PBEsol": -69.0}, "principal_values_in_HSE06_MHz": [-268, 80.7, 79.3], "axis_of_b_in_HSE06": "-0.67 0.68 -0.30", "quadrupole_coupling_eQVzz/h_MHz": {"HSE06": -15.0, "DD-PBE0": -15.3, "r²SCAN": -11.8, "PBEsol": -8.4}, "η_in_HSE06": 0.06}, {"nucleus": "¹⁷O", "count": 1, "place_Å": "4.18 -2.82 -2.56", "from_the_nearest_atom_with_the_most_spin_Å": 2.83, "neighbours": "4 Y at 2.26 to 2.35 Å", "spin_on_each_atom": {"HSE06": 0.068, "DD-PBE0": 0.063, "r²SCAN": 0.091, "PBEsol": 0.1}, "spin_in_its_sphere_in_HSE06": {"s": 0.002, "p": 0.062}, "isotropic_a_MHz": {"HSE06": -8.46, "DD-PBE0": -8.35, "r²SCAN": -12.5, "PBEsol": -4.98}, "core's_part_of_a_in_HSE06_MHz": 9.95, "axial_b_MHz": {"HSE06": -11.7, "DD-PBE0": -11.0, "r²SCAN": -14.7, "PBEsol": -15.0}, "principal_values_in_HSE06_MHz": [-31.9, 3.29, 3.2], "axis_of_b_in_HSE06": "0.96 -0.13 0.26", "quadrupole_coupling_eQVzz/h_MHz": {"HSE06": -1.66, "DD-PBE0": -1.61, "r²SCAN": -1.9, "PBEsol": -1.78}, "η_in_HSE06": 0.25}, {"nucleus": "¹⁷O", "count": 1, "place_Å": "1.50 -5.19 -2.24", "from_the_nearest_atom_with_the_most_spin_Å": 2.85, "neighbours": "4 Y at 2.25 to 2.34 Å", "spin_on_each_atom": {"HSE06": 0.058, "DD-PBE0": 0.053, "r²SCAN": 0.082, "PBEsol": 0.091}, "spin_in_its_sphere_in_HSE06": {"s": 0.001, "p": 0.053}, "isotropic_a_MHz": {"HSE06": -6.97, "DD-PBE0": -6.86, "r²SCAN": -10.8, "PBEsol": -4.25}, "core's_part_of_a_in_HSE06_MHz": 8.55, "axial_b_MHz": {"HSE06": -10.0, "DD-PBE0": -9.39, "r²SCAN": -13.4, "PBEsol": -13.8}, "principal_values_in_HSE06_MHz": [-27.1, 3.12, 3.03], "axis_of_b_in_HSE06": "-0.06 0.92 -0.38", "quadrupole_coupling_eQVzz/h_MHz": {"HSE06": 0.88, "DD-PBE0": 0.85, "r²SCAN": 1.1, "PBEsol": 1.07}, "η_in_HSE06": 0.88}, {"nucleus": "¹⁷O", "count": 1, "place_Å": "1.41 -0.30 -4.96", "from_the_nearest_atom_with_the_most_spin_Å": 2.98, "neighbours": "4 Y at 2.22 to 2.37 Å", "spin_on_each_atom": {"HSE06": 0.042, "DD-PBE0": 0.038, "r²SCAN": 0.067, "PBEsol": 0.075}, "spin_in_its_sphere_in_HSE06": {"s": 0.001, "p": 0.039}, "isotropic_a_MHz": {"HSE06": -7.08, "DD-PBE0": -6.99, "r²SCAN": -10.6, "PBEsol": -5.11}, "core's_part_of_a_in_HSE06_MHz": 6.27, "axial_b_MHz": {"HSE06": -7.49, "DD-PBE0": -6.98, "r²SCAN": -11.1, "PBEsol": -11.6}, "principal_values_in_HSE06_MHz": [-22.1, 0.51, 0.32], "axis_of_b_in_HSE06": "-0.16 -0.62 0.77", "quadrupole_coupling_eQVzz/h_MHz": {"HSE06": 1.04, "DD-PBE0": 1.03, "r²SCAN": 1.3, "PBEsol": 1.22}, "η_in_HSE06": 0.51}, {"nucleus": "¹⁷O", "count": 1, "place_Å": "-1.47 -2.76 -2.29", "from_the_nearest_atom_with_the_most_spin_Å": 2.95, "neighbours": "3 Y at 2.24 to 2.29 Å and 1 Ca at 2.35 Å", "spin_on_each_atom": {"HSE06": 0.024, "DD-PBE0": 0.022, "r²SCAN": 0.039, "PBEsol": 0.047}, "spin_in_its_sphere_in_HSE06": {"s": 0.001, "p": 0.022}, "isotropic_a_MHz": {"HSE06": -2.7, "DD-PBE0": -2.64, "r²SCAN": -4.54, "PBEsol": -1.67}, "core's_part_of_a_in_HSE06_MHz": 3.56, "axial_b_MHz": {"HSE06": -4.36, "DD-PBE0": -4.05, "r²SCAN": -6.45, "PBEsol": -7.15}, "principal_values_in_HSE06_MHz": [-11.4, 1.68, 1.63], "axis_of_b_in_HSE06": "0.87 0.35 -0.35", "quadrupole_coupling_eQVzz/h_MHz": {"HSE06": 0.81, "DD-PBE0": 0.81, "r²SCAN": 0.98, "PBEsol": 0.95}, "η_in_HSE06": 0.77}, {"nucleus": "⁸⁹Y", "count": 1, "place_Å": "2.71 -3.69 -1.08", "from_the_nearest_atom_with_the_most_spin_Å": 2.54, "neighbours": "6 O at 2.17 to 2.54 Å", "spin_on_each_atom": {"HSE06": -0.002, "DD-PBE0": -0.001, "r²SCAN": -0.004, "PBEsol": -0.002}, "spin_in_its_sphere_in_HSE06": {"s": -0.002, "p": 0.004, "d": -0.005, "f": 0.004}, "isotropic_a_MHz": {"HSE06": 8.65, "DD-PBE0": 8.29, "r²SCAN": 7.96, "PBEsol": 6.25}, "axial_b_MHz": {"HSE06": -2.03, "DD-PBE0": -2.09, "r²SCAN": -1.81, "PBEsol": -1.25}, "principal_values_in_HSE06_MHz": [10.8, 10.6, 4.58], "axis_of_b_in_HSE06": "-0.60 0.64 -0.49"}], "agreement_between_methods": {"about": "Each is against HSE06. The overlap is 1 − Σ|s − s′|/Σ(|s| + |s′|) over all atoms, and is 1 where their spins are the same. The counts and the mean are over the shells above that have a principal value of 5 MHz or more in HSE06, and the mean is of the changes' sizes, in the principal value whose axis lies nearest to that of HSE06's largest. DD-PBE0 has nearly HSE06's share of exact exchange in this host, so their agreement is little test.", "DD-PBE0": {"overlap_of_the_atoms'_spins": 0.98, "shells_with_the_same_sign_of_a": "6 of 6", "same_strongest_shell": true, "mean_change_in_the_largest_principal_value_percent": 4}, "r²SCAN": {"overlap_of_the_atoms'_spins": 0.85, "shells_with_the_same_sign_of_a": "6 of 6", "same_strongest_shell": true, "mean_change_in_the_largest_principal_value_percent": 31}, "PBEsol": {"overlap_of_the_atoms'_spins": 0.7, "shells_with_the_same_sign_of_a": "6 of 6", "same_strongest_shell": true, "mean_change_in_the_largest_principal_value_percent": 28}}, "host_crystal": {"space_group": "Ia-3", "primitive_cell_Å": ["5.3045 5.3045 5.3045", "5.3045 -5.3045 -5.3045", "-5.3045 5.3045 -5.3045"], "supercell_matrix": [[-1, 1, 0], [0, -1, 1], [1, 2, 1]], "nearest_image_Å": 15}, "run_times": ["a rough start in PBEsol or PBEsol+U, an HSE06 relaxation, and the couplings in HSE06 and then in the three other methods, in VASP (160 atoms): 5,954 s on 32 vCPUs (Intel Xeon)."]}